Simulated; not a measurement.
{"formula": "RbPuO4", "space_group": "P2_1/c", "property": "magnetic ordering temperature, exchange couplings and magnons", "method": {"name": "r²SCAN+U (U = 1 eV on Pu) fit to collinear orders' energies, with a classical Monte Carlo", "program": "The DFT code and UppASD 6.0.2", "known_error": "Our tests had too few crystals with such spins to give its error."}, "notes": ["These values belong to the calculated collinear order, which may well not be the real one, and another order would have others.", "The couplings are from the energies of collinear orders, with the relaxed crystal held. 12 runs were made, in cells of up to 48 atoms. The k-meshes have 12 to 24 points.", "The Curie–Weiss temperature is much rougher than an ordering temperature, and can have the wrong sign where couplings compete.", "With the same couplings, quantum spins S would have mean-field and Curie–Weiss temperatures (S + 1)/S times as large as these classical ones.", "With a U the couplings and magnons may still be too strong. Classical spins order too low, which can hide that in the temperature.", "An element's sites are numbered as they come in the structure.", "The remaining notes are on the crystal's structure and ground state.", "With spin–orbit coupling a gap in r²SCAN+U is usually too narrow, so it needn't be nearer the real one than the gap without.", "r²SCAN+U can choose the wrong magnetic order, or give one to a crystal that really has none."], "caution": "Some of these results are doubtful; see the notes after them.", "values": {"curie_temperature_K": null}, "structure": {"cell": {"a": 6.103, "b": 8.124, "c": 8.203, "beta": 91.08}, "sites": [["Rb", "4e", 0.4831, 0.2041, 0.2468], ["Pu", "2a", 0, 0, 0], ["Pu", "2c", 0, 0, 0.5], ["O", "4e", 0.0933, 0.5197, 0.2273], ["O", "4e", 0.1121, 0.2248, 0.0037], ["O", "4e", 0.2719, 0.5718, 0.5517], ["O", "4e", 0.273, 0.5543, 0.9399]], "relaxed_in": "r²SCAN+U (U = 1 eV on Pu)", "starting_structure": "a guess, made by putting other elements into another crystal's structure, and relaxing or resizing it with learned potentials"}, "ground_state": {"method": "r²SCAN+U", "program": "dft", "energy_above_hull_meV_per_atom": 12, "magnetic_order": "ferrimagnetic"}, "notes_on_the_results": {"notes": ["Because of the f moments of Pu, none of the figures below is given as a value.", "They are fitted to E = −Σ J e·e over pairs of unit vectors, so a positive J favours parallel spins. There are 7 couplings, out to 7.3 Å, which take in those of longer bonds. Of the couplings, 1 is too small to tell from none, and taken as none. The fit misses the energies by 0.00 meV per spin, where those energies span 9.0 meV per spin. The spins are Pu1 1.0 and Pu2 1.0 μB, by the orders' net moments. Spin–orbit coupling is left out, and the functional describes the f moments of Pu badly, so what follows may be far from the truth.", "The chief couplings in meV, each with the first atom's number of such neighbours and how their spins lie: Pu1–Pu2 −2.03 (2 at 4.06 Å, opposed), −2.44 (2 at 4.10 Å, opposed); Pu1–Pu1 −0.06 (4 at 5.77 Å, parallel), −0.02 (2 at 6.10 Å, parallel); Pu2–Pu2 −0.07 (4 at 5.77 Å, parallel), −0.03 (2 at 6.10 Å, parallel).", "All of one atom's couplings add up to: Pu1 +8.67, Pu2 +8.59 meV. In such a sum each counts as positive where it favours this order. In the model, parallel spins lie 8.9 meV per spin above this order, with the structure held.", "Cooled in UppASD, the model ends in another collinear order, 0.04 meV per spin below this order. That gain is 1.0% of the cooled state's energy. In that state the Pu2–Pu2 pairs at 6.10 Å that are parallel in this order have a mean cosine of −1.00, and the Pu1–Pu1 pairs at 6.10 Å that are parallel in this order have a mean cosine of −1.00.", "In a classical Monte Carlo (UppASD) the cooled state orders at 16 K, against 34 K in mean field. That state isn't the collinear order that was calculated. In one direction its order has next to no stiffness, since its layers or chains are hardly coupled or since couplings cancel, and a lone layer or chain of such spins never quite orders. So the Monte Carlo's figure is only an estimate: the temperature at which the order spreads across the finite sample that was simulated, or across one of its layers. Whether and where the real crystal orders would depend on its anisotropy and on quantum fluctuations, which are left out. The Curie–Weiss temperature is −36 K for these classical spins.", "The remaining notes are on the crystal's structure and ground state.", "The ground state's moments on plutonium are the spins alone, without the orbital moments that spin–orbit coupling brings. The real moments on plutonium, and their order, may be quite different, or they may vanish.", "Its opposed Pu moments are equal, as in an antiferromagnet, and it counts as ferrimagnetic only because no symmetry relates their sites."]}, "run_times": {"this_property": ["r²SCAN+U single point, 2 runs (24 atoms, 24 k-points, spin-polarised): 2.0 to 2.4 min each on 4 vCPUs (Intel Xeon).", "r²SCAN+U single point, 10 runs (spin-polarised): from 31 s to 98 s (both of those: 48 atoms, 12 k-points) on 16 vCPUs, summing to 11 min.", "UppASD, classical Heisenberg Monte Carlo temperature scan with the model's ground state (4 spins and 20 couplings per cell, supercells of some thousands of spins): 46 s on 16 vCPUs (Intel Xeon).", "Together these used 3.4 vCPU-hours."]}}